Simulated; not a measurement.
{"formula": "Hf2PS2", "space_group": "R-3m", "property": "electric field gradients and quadrupole couplings", "method": {"name": "r²SCAN+rVV10", "program": "dft", "known_error": "In our tests on 74 crystals, 83 quadrupole couplings of various elements lay typically 10% from the measured ones, and within 25% four times in five, though small ones can be far off."}, "notes": ["The gradients are for atoms at rest. Vzz is the tensor's principal value of largest size. A coupling is the size of eQVzz/h, for the isotope's tabulated quadrupole moment Q (Stone, IAEA, INDC(NDS)-0833, 2021).", "Spin–orbit coupling is left out, which can move the gradients at and beside Hf. In our tests it moved some heavy elements' by next to nothing, and Bi's in Bi₂Se₃ by over half."], "caution": "Some of these results are doubtful; see the notes after them.", "structure": {"cell": {"a": 3.636, "c": 26.733}, "sites": [["Hf", "6c", 0, 0, 0.3911], ["P", "3a", 0, 0, 0], ["S", "6c", 0, 0, 0.222]], "relaxed_in": "r²SCAN+rVV10", "starting_structure": "a calculated one from the Alexandria database"}, "values": {"sites": {"Hf": {"Vzz_1e21_V_per_m2": -0.57, "asymmetry": 0.0, "isotope": "177Hf", "quadrupole_coupling_size_MHz": 46.3, "highest_NQR_line_MHz": 9.93}, "P": {"Vzz_1e21_V_per_m2": -1.21, "asymmetry": 0.0}, "S": {"Vzz_1e21_V_per_m2": -0.2, "asymmetry": 0.0, "Vzz_axis": "along c", "isotope": "33S", "quadrupole_coupling_size_MHz": 0.333, "highest_NQR_line_MHz": 0.167}}}, "ground_state": {"method": "r²SCAN+rVV10", "program": "dft", "energy_above_hull_meV_per_atom": 37, "magnetic_order": "none"}, "notes_on_the_results": {"notes": ["By Löwdin's projections, S's p orbital along the axis of Vzz holds 1.55 electrons, and the two across it 1.51 each on average. These counts move charge from anions to cations, so they compare only between sites with like neighbours, and to about 0.03 electron. In our tests an imbalance of under 0.2 electron followed the gradient poorly.", "At Hf and P, a coarser mesh of k-points may change the gradient by up to a quarter, or by 0.04 × 10²¹ V/m² where it is small."]}, "run_times": {"this_property": ["r²SCAN+rVV10 single point with electric field gradients, 2 runs (5 atoms): 12 s (2,700 k-points) and 14 s (5,184 k-points) on 16 vCPUs (AMD EPYC).", "r²SCAN+rVV10 single point (5 atoms, 1,024 k-points): 16 s on 4 vCPUs (AMD EPYC).", "Together these used 8.0 vCPU-minutes."]}}